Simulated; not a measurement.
{"formula": "Ti5Sn4", "space_group": "P6_3/mcm", "property": "orbital make-up of the electronic states", "method": {"name": "r²SCAN, with Löwdin's projections of the states", "program": "our DFT code", "known_error": "In our tests on 61 crystals, our DFT code and VASP agreed within 0.05 eV on a centre and 1 point on a share nine times in ten, but another choice of orbitals often changes a share by 10 to 60% of itself, and typically moves a centre by 0.1 eV, or by 0.3 for an early metal's d and 0.7 for a metal's p."}, "notes": ["Our DFT code projects the states on free atoms' orbitals, made orthogonal by Löwdin's method, and our own script averages over energy, so counts and shares are approximate.", "A shell's centre is the mean energy of the middle 80% of its filled states, over all its element's atoms, and its marks are the means around their 10% and 90% points. Its count includes its share of the bonds, so a formally empty shell has one too.", "Energies are from the Fermi level, and states are counted down to −17 eV. A shell may have gaps between its marks, so its centre is a mean and needn't be a level. Weight in a distant band can pull a mark far out, and the centre too.", "Densities of states are of both spins, and are converged to about 5%, except beside narrow peaks and in dips. Those at the Fermi level are averaged over about 0.1 eV, so beside a steep edge they take in its tail.", "The rest of the states lies in shells that aren't named, such as most elements' outer s, or in no orbital, as between the atoms. Most metals' empty p shells aren't projected on, so their neighbours' counts and shares take in part of that weight.", "These states are calculated without spin–orbit coupling, which would split Sn 5p."], "caution": "The crystal's structure or ground state is in some doubt; see the notes after the results.", "structure": {"cell": {"a": 8.352, "c": 5.674}, "sites": [["Ti", "4d", "1/3", "2/3", 0], ["Ti", "6g", 0.2823, 0, 0.25], ["Sn", "2b", 0, 0, 0], ["Sn", "6g", 0.6129, 0, 0.25]], "relaxed_in": "r²SCAN", "starting_structure": "a calculated one from the Open Quantum Materials Database"}, "values": {"filled_shells": {"Ti 3d": {"electrons_per_atom": 3.0, "centre_eV": -1.43, "lower_mark_eV": -4.3, "upper_mark_eV": -0.3}, "Sn 5s": {"electrons_per_atom": 1.4, "centre_eV": -7.89, "lower_mark_eV": -10.0, "upper_mark_eV": -4.3}, "Sn 5p": {"electrons_per_atom": 3.0, "centre_eV": -3.02, "lower_mark_eV": -6.3, "upper_mark_eV": -1.0}}, "states_at_the_fermi_level_per_eV_per_atom": 0.47, "mean_states_per_eV_per_atom_in_ranges_from_the_fermi_level": {"−1.5 to 0 eV": 0.83, "−0.3 to 0 eV": 0.65, "0 to 0.3 eV": 0.46, "0 to 1.5 eV": 0.97}, "shares_at_the_fermi_level_percent": {"Ti 3d": 86, "Sn 5p": 9, "Sn 5s": 1, "the rest": 4}, "states_at_the_fermi_level_per_eV_per_atom_of_its_element": {"Ti 3d": 0.73, "Sn 5s": 0.008, "Sn 5p": 0.098}}, "ground_state": {"method": "r²SCAN", "program": "our DFT code", "energy_above_hull_meV_per_atom": 18, "magnetic_order": "ferromagnetic", "kind_of_order_is_decided_in_this_method": false}, "notes_on_the_results": {"notes": ["Within 1.5 eV of the Fermi level the density of states, per eV and atom and averaged over about 0.1 eV, is highest (1.65) at +1.30 eV. Within 1.5 eV of the Fermi level it is lowest (0.42) at +0.10 eV.", "The remaining notes are on the crystal's structure and ground state.", "Learned potentials relaxed some other structures of this formula and put them higher, and DFT didn't calculate them, so one may still be lower.", "The magnetic order is undecided, since the lowest states are too close to rank with confidence. DFT often gives a metal weak moments that the real one lacks, so this one's may not be real."]}, "run_times": {"this_property": ["Our DFT code, r²SCAN single point with density of states (18 atoms, 150 k-points, 972-point k-mesh for the density of states, spin-polarised): 75 s on 16 vCPUs (AMD EPYC)."]}}